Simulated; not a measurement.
{"material": "amorphous Ti₀.₈Sc₀.₂O₁.₉ on 4H-SiC", "family": "amorphous insulators on GaN and silicon carbide", "design": {"channel": "4H-SiC", "host": "Ti", "guest": "Sc", "share": 0.2, "nitrogen": 0}, "what": "one periodic stack of amorphous Ti₀.₈Sc₀.₂O₁.₉ and 4H-SiC(0001), with two interfaces", "formula": "Sc6Ti24C120H24O69Si120", "method": "Quenched from the melt with the learned potential PET-MAD, and partly relaxed in r²SCAN with the channel's inner planes held. The barriers use this stack's line-up, HSE06 edges for the channel, and dielectric-dependent PBE0 edges for the vibrating glass. The channel is two mirrored halves, whose backs are capped with hydrogen and face each other across a gap.", "check_against_measurements": {"summary": "Barriers for holes were compared with 18 photoemission values from three groups, mostly of simple oxides on GaN. A change of insulator within one group's values was 0.63 eV off, against 1.03 eV for predicting no change, but among the metal oxides alone it was hardly better than predicting no change. Barriers for electrons failed the same check (1.6 eV off, no better than no change), and oxynitrides, the interface's own dipole and the other properties are unchecked.", "properties": {"barrier for holes": {"bar": "missed, with an error in a change of 0.63 eV, where 0.5 was allowed and predicting no change gives 1.03", "least_change_taken_as_resolved": "0.65 eV"}}, "failed": {"barrier for electrons": "an error in a change of 1.63 eV, against a bar of 0.50 and 1.60 for predicting no change"}}, "known_limit": "Against 12 measured cases on GaN and SiC, ten of this method's conduction edges were within about 0.8 eV, as often high as low. MgO's was about 3 eV too low, and that of an oxide of Al and Ti 1.5 eV too high. So a change in the barrier for electrons between insulators was no better than predicting none.", "caveats": ["By our own rule, a cell is partly crystallised if its cations' strongest Bragg peak is over half a perfect crystal's. Glassy ones have 0.15 to 0.4 of it, and some lie between.", "The hybrid's gaps of these glasses can miss those of real films by about 2 eV either way. Silica's is 9.9 eV against a measured 8.9 (Afanas'ev and Stesmans, 2000), and MgO's barriers on GaN are 2.3 eV for holes and 0.1 for electrons, against a measured 1.2 and 2.8 (Supardan and colleagues, 2019)."], "quench_ps": 14.1, "partly_crystallised": false, "strongest_bragg_peak_of_the_cations": 0.374, "barriers_ev": {"electrons": -0.55, "holes": 2.183}, "r2scan_gap_at_one_k_point_ev": 1.608, "largest_force_left_ev_angstrom": 0.066, "structure_from_learned_potential": {"lattice_angstrom": [[9.228, 5.328, 0.0], [-9.228, 5.328, 0.0], [0.0, 0.0, 43.083]], "sites_fractional": [["Si", 0.0022, 0.5026, 0.636], ["Si", 0.168, 0.8365, 0.6367], ["Si", 0.9989, 0.9991, 0.6363], ["Si", 0.1671, 0.3374, 0.6363], ["Si", 0.3334, 0.67, 0.6359], ["Si", 0.3311, 0.1681, 0.6364], ["Si", 0.4984, 0.5009, 0.6358], ["Si", 0.6677, 0.8351, 0.6357], ["Si", 0.5012, 0.002, 0.6367], ["Si", 0.6666, 0.3377, 0.6365], ["Si", 0.8303, 0.6669, 0.6369], ["Si", 0.8309, 0.1662, 0.6358], ["C", 0.1673, 0.6702, 0.6213], ["C", 0.3344, 0.0027, 0.622], ["C", 0.1646, 0.168, 0.622], ["C", 0.3334, 0.5029, 0.6213], ["C", 0.501, 0.8356, 0.6216], ["C", 0.4982, 0.3337, 0.6215], ["C", 0.6654, 0.6672, 0.6214], ["C", 0.8342, 0.001, 0.6211], ["C", 0.6655, 0.1695, 0.6219], ["C", 0.8345, 0.5027, 0.6221], ["C", 0.9992, 0.8326, 0.6221], ["C", 0.9991, 0.3338, 0.6219], ["Si", 0.1667, 0.6675, 0.5777], ["Si", 0.3337, 0.0006, 0.578], ["Si", 0.1661, 0.1669, 0.578], ["Si", 0.3334, 0.5006, 0.5777], ["Si", 0.5001, 0.8336, 0.5778], ["Si", 0.4995, 0.3331, 0.5778], ["Si", 0.6663, 0.6667, 0.5777], ["Si", 0.8337, 0.0002, 0.5776], ["Si", 0.6661, 0.1672, 0.578], ["Si", 0.8336, 0.5007, 0.578], ["Si", 0.9997, 0.8328, 0.578], ["Si", 0.9998, 0.3332, 0.5779], ["C", 0.1667, 0.5, 0.5631], ["C", 0.3333, 0.8333, 0.5631], ["C", 0.1667, 1.0, 0.5631], ["C", 0.3333, 0.3333, 0.5631], ["C", 0.5, 0.6667, 0.5631], ["C", 0.5, 0.1667, 0.5631], ["C", 0.6667, 0.5, 0.5631], ["C", 0.8333, 0.8333, 0.5631], ["C", 0.6667, 1.0, 0.5631], ["C", 0.8333, 0.3333, 0.5631], ["C", 0.0, 0.6667, 0.5631], ["C", 0.0, 0.1667, 0.5631], ["Si", 0.1667, 0.5, 0.5192], ["Si", 0.3333, 0.8333, 0.5192], ["Si", 0.1667, 1.0, 0.5192], ["Si", 0.3333, 0.3333, 0.5192], ["Si", 0.5, 0.6667, 0.5192], ["Si", 0.5, 0.1667, 0.5192], ["Si", 0.6667, 0.5, 0.5192], ["Si", 0.8333, 0.8333, 0.5192], ["Si", 0.6667, 1.0, 0.5192], ["Si", 0.8333, 0.3333, 0.5192], ["Si", 0.0, 0.6667, 0.5192], ["Si", 0.0, 0.1667, 0.5192], ["C", 0.1667, 0.6667, 0.5046], ["C", 0.3333, 0.0, 0.5046], ["C", 0.1667, 0.1667, 0.5046], ["C", 0.3333, 0.5, 0.5046], ["C", 0.5, 0.8333, 0.5046], ["C", 0.5, 0.3333, 0.5046], ["C", 0.6667, 0.6667, 0.5046], ["C", 0.8333, 0.0, 0.5046], ["C", 0.6667, 0.1667, 0.5046], ["C", 0.8333, 0.5, 0.5046], ["C", 0.0, 0.8333, 0.5046], ["C", 0.0, 0.3333, 0.5046], ["Si", 0.1667, 0.6667, 0.4607], ["Si", 0.3333, 0.0, 0.4607], ["Si", 0.1667, 0.1667, 0.4607], ["Si", 0.3333, 0.5, 0.4607], ["Si", 0.5, 0.8333, 0.4607], ["Si", 0.5, 0.3333, 0.4607], ["Si", 0.6667, 0.6667, 0.4607], ["Si", 0.8333, 0.0, 0.4607], ["Si", 0.6667, 0.1667, 0.4607], ["Si", 0.8333, 0.5, 0.4607], ["Si", 0.0, 0.8333, 0.4607], ["Si", 0.0, 0.3333, 0.4607], ["C", 1.0, 0.5, 0.4463], ["C", 0.1667, 0.8333, 0.4463], ["C", 0.0, 0.0, 0.4463], ["C", 0.1667, 0.3333, 0.4463], ["C", 0.3333, 0.6667, 0.4463], ["C", 0.3333, 0.1667, 0.4463], ["C", 0.5, 0.5, 0.4463], ["C", 0.6667, 0.8333, 0.4463], ["C", 0.5, 1.0, 0.4463], ["C", 0.6667, 0.3333, 0.4463], ["C", 0.8333, 0.6667, 0.4463], ["C", 0.8333, 0.1667, 0.4463], ["Si", 1.0, 0.5, 0.4023], ["Si", 0.1667, 0.8333, 0.4023], ["Si", 0.0, 0.0, 0.4023], ["Si", 0.1667, 0.3333, 0.4023], ["Si", 0.3333, 0.6667, 0.4023], ["Si", 0.3333, 0.1667, 0.4023], ["Si", 0.5, 0.5, 0.4023], ["Si", 0.6667, 0.8333, 0.4023], ["Si", 0.5, 1.0, 0.4023], ["Si", 0.6667, 0.3333, 0.4023], ["Si", 0.8333, 0.6667, 0.4023], ["Si", 0.8333, 0.1667, 0.4023], ["C", 0.1667, 0.6667, 0.3877], ["C", 0.3333, 0.0, 0.3877], ["C", 0.1667, 0.1667, 0.3877], ["C", 0.3333, 0.5, 0.3877], ["C", 0.5, 0.8333, 0.3877], ["C", 0.5, 0.3333, 0.3877], ["C", 0.6667, 0.6667, 0.3877], ["C", 0.8333, 0.0, 0.3877], ["C", 0.6667, 0.1667, 0.3877], ["C", 0.8333, 0.5, 0.3877], ["C", 0.0, 0.8333, 0.3877], ["C", 0.0, 0.3333, 0.3877], ["H", 0.1667, 0.6667, 0.3628], ["H", 0.3333, 0.0, 0.3628], ["H", 0.1667, 0.1667, 0.3628], ["H", 0.3333, 0.5, 0.3628], ["H", 0.5, 0.8333, 0.3628], ["H", 0.5, 0.3333, 0.3628], ["H", 0.6667, 0.6667, 0.3628], ["H", 0.8333, 0.0, 0.3628], ["H", 0.6667, 0.1667, 0.3628], ["H", 0.8333, 0.5, 0.3628], ["H", 0.0, 0.8333, 0.3628], ["H", 0.0, 0.3333, 0.3628], ["Si", 0.9992, 0.4995, 0.0001], ["Si", 0.1669, 0.8328, 0.0], ["Si", 0.9976, 0.9992, 0.999], ["Si", 0.165, 0.3341, 0.9987], ["Si", 0.3327, 0.6687, 0.9995], ["Si", 0.3337, 0.1672, 1.0], ["Si", 0.4995, 0.5019, 0.9986], ["Si", 0.6664, 0.8329, 0.0014], ["Si", 0.4984, 0.0007, 0.0001], ["Si", 0.6639, 0.3315, 0.9996], ["Si", 0.837, 0.6674, 0.9988], ["Si", 0.8312, 0.165, 0.9999], ["C", 0.1661, 0.6661, 0.0148], ["C", 0.332, 0.9998, 0.0149], ["C", 0.1652, 0.1664, 0.0131], ["C", 0.3318, 0.5008, 0.0138], ["C", 0.5, 0.8341, 0.0145], ["C", 0.4989, 0.3349, 0.0143], ["C", 0.6688, 0.6669, 0.0139], ["C", 0.833, 0.9999, 0.0149], ["C", 0.666, 0.1659, 0.0144], ["C", 0.8317, 0.4988, 0.0141], ["C", 0.0009, 0.8351, 0.014], ["C", 0.9978, 0.3319, 0.0139], ["Si", 0.1667, 0.6665, 0.0584], ["Si", 0.333, 0.9999, 0.0585], ["Si", 0.1664, 0.1665, 0.0578], ["Si", 0.3329, 0.5, 0.0579], ["Si", 0.4999, 0.8335, 0.0585], ["Si", 0.4998, 0.3339, 0.0581], ["Si", 0.6672, 0.6664, 0.0581], ["Si", 0.8334, 0.0, 0.0586], ["Si", 0.6666, 0.1666, 0.0583], ["Si", 0.8328, 0.4998, 0.0581], ["Si", 0.0002, 0.8338, 0.0581], ["Si", 0.9996, 0.3331, 0.0581], ["C", 0.1667, 0.5, 0.0729], ["C", 0.3333, 0.8333, 0.0729], ["C", 0.1667, 1.0, 0.0729], ["C", 0.3333, 0.3333, 0.0729], ["C", 0.5, 0.6667, 0.0729], ["C", 0.5, 0.1667, 0.0729], ["C", 0.6667, 0.5, 0.0729], ["C", 0.8333, 0.8333, 0.0729], ["C", 0.6667, 1.0, 0.0729], ["C", 0.8333, 0.3333, 0.0729], ["C", 0.0, 0.6667, 0.0729], ["C", 0.0, 0.1667, 0.0729], ["Si", 0.1667, 0.5, 0.1169], ["Si", 0.3333, 0.8333, 0.1169], ["Si", 0.1667, 1.0, 0.1169], ["Si", 0.3333, 0.3333, 0.1169], ["Si", 0.5, 0.6667, 0.1169], ["Si", 0.5, 0.1667, 0.1169], ["Si", 0.6667, 0.5, 0.1169], ["Si", 0.8333, 0.8333, 0.1169], ["Si", 0.6667, 1.0, 0.1169], ["Si", 0.8333, 0.3333, 0.1169], ["Si", 0.0, 0.6667, 0.1169], ["Si", 0.0, 0.1667, 0.1169], ["C", 0.1667, 0.6667, 0.1315], ["C", 0.3333, 0.0, 0.1315], ["C", 0.1667, 0.1667, 0.1315], ["C", 0.3333, 0.5, 0.1315], ["C", 0.5, 0.8333, 0.1315], ["C", 0.5, 0.3333, 0.1315], ["C", 0.6667, 0.6667, 0.1315], ["C", 0.8333, 0.0, 0.1315], ["C", 0.6667, 0.1667, 0.1315], ["C", 0.8333, 0.5, 0.1315], ["C", 0.0, 0.8333, 0.1315], ["C", 0.0, 0.3333, 0.1315], ["Si", 0.1667, 0.6667, 0.1753], ["Si", 0.3333, 0.0, 0.1753], ["Si", 0.1667, 0.1667, 0.1753], ["Si", 0.3333, 0.5, 0.1753], ["Si", 0.5, 0.8333, 0.1753], ["Si", 0.5, 0.3333, 0.1753], ["Si", 0.6667, 0.6667, 0.1753], ["Si", 0.8333, 0.0, 0.1753], ["Si", 0.6667, 0.1667, 0.1753], ["Si", 0.8333, 0.5, 0.1753], ["Si", 0.0, 0.8333, 0.1753], ["Si", 0.0, 0.3333, 0.1753], ["C", 1.0, 0.5, 0.1898], ["C", 0.1667, 0.8333, 0.1898], ["C", 0.0, 0.0, 0.1898], ["C", 0.1667, 0.3333, 0.1898], ["C", 0.3333, 0.6667, 0.1898], ["C", 0.3333, 0.1667, 0.1898], ["C", 0.5, 0.5, 0.1898], ["C", 0.6667, 0.8333, 0.1898], ["C", 0.5, 1.0, 0.1898], ["C", 0.6667, 0.3333, 0.1898], ["C", 0.8333, 0.6667, 0.1898], ["C", 0.8333, 0.1667, 0.1898], ["Si", 1.0, 0.5, 0.2338], ["Si", 0.1667, 0.8333, 0.2338], ["Si", 0.0, 0.0, 0.2338], ["Si", 0.1667, 0.3333, 0.2338], ["Si", 0.3333, 0.6667, 0.2338], ["Si", 0.3333, 0.1667, 0.2338], ["Si", 0.5, 0.5, 0.2338], ["Si", 0.6667, 0.8333, 0.2338], ["Si", 0.5, 1.0, 0.2338], ["Si", 0.6667, 0.3333, 0.2338], ["Si", 0.8333, 0.6667, 0.2338], ["Si", 0.8333, 0.1667, 0.2338], ["C", 0.1667, 0.6667, 0.2484], ["C", 0.3333, 0.0, 0.2484], ["C", 0.1667, 0.1667, 0.2484], ["C", 0.3333, 0.5, 0.2484], ["C", 0.5, 0.8333, 0.2484], ["C", 0.5, 0.3333, 0.2484], ["C", 0.6667, 0.6667, 0.2484], ["C", 0.8333, 0.0, 0.2484], ["C", 0.6667, 0.1667, 0.2484], ["C", 0.8333, 0.5, 0.2484], ["C", 0.0, 0.8333, 0.2484], ["C", 0.0, 0.3333, 0.2484], ["H", 0.1667, 0.6667, 0.2732], ["H", 0.3333, 0.0, 0.2732], ["H", 0.1667, 0.1667, 0.2732], ["H", 0.3333, 0.5, 0.2732], ["H", 0.5, 0.8333, 0.2732], ["H", 0.5, 0.3333, 0.2732], ["H", 0.6667, 0.6667, 0.2732], ["H", 0.8333, 0.0, 0.2732], ["H", 0.6667, 0.1667, 0.2732], ["H", 0.8333, 0.5, 0.2732], ["H", 0.0, 0.8333, 0.2732], ["H", 0.0, 0.3333, 0.2732], ["O", 0.1858, 0.1753, 0.7239], ["Ti", 0.1574, 0.9941, 0.7066], ["O", 0.0223, 0.8393, 0.7976], ["O", 0.6096, 0.631, 0.8936], ["O", 0.4991, 0.3748, 0.7236], ["O", 0.6145, 0.0128, 0.7905], ["O", 0.9804, 0.586, 0.7805], ["Ti", 0.49, 0.1726, 0.9383], ["O", 0.2105, 0.2538, 0.8993], ["Ti", 0.8384, 0.3487, 0.7478], ["O", 0.9962, 0.9804, 0.6745], ["O", 0.6693, 0.3609, 0.6741], ["O", 0.3034, 0.47, 0.7251], ["O", 0.8167, 0.0246, 0.825], ["Sc", 0.5631, 0.0075, 0.8882], ["Ti", 0.156, 0.5098, 0.7011], ["O", 0.8099, 0.665, 0.675], ["Ti", 0.8208, 0.9937, 0.9414], ["O", 0.4622, 0.8144, 0.909], ["O", 0.8, 0.4953, 0.733], ["Ti", 0.2591, 0.2196, 0.8131], ["O", 0.9198, 0.3378, 0.8337], ["O", 0.6471, 0.3095, 0.962], ["Sc", 0.8538, 0.6968, 0.7636], ["Ti", 0.0558, 0.4842, 0.8568], ["O", 0.3146, 0.1694, 0.6746], ["Ti", 0.3191, 0.8295, 0.9315], ["Ti", 0.9921, 0.6393, 0.9373], ["O", 0.6831, 0.2031, 0.9058], ["O", 0.8255, 0.1451, 0.9611], ["O", 0.3823, 0.1562, 0.8027], ["Sc", 0.4122, 0.406, 0.8864], ["O", 0.1571, 0.7103, 0.9103], ["O", 0.6706, 0.8392, 0.962], ["O", 0.7302, 0.5657, 0.7981], ["O", 0.5092, 0.8606, 0.7227], ["O", 0.2933, 0.9689, 0.7255], ["Ti", 0.647, 0.855, 0.8009], ["O", 0.6982, 0.3958, 0.8518], ["O", 0.02, 0.3866, 0.7301], ["O", 0.4861, 0.0043, 0.9621], ["O", 0.0025, 0.5068, 0.9619], ["O", 0.8054, 0.9829, 0.7226], ["Ti", 0.8261, 0.8465, 0.7024], ["O", 0.9857, 0.8567, 0.7264], ["O", 0.0218, 0.5063, 0.6736], ["O", 0.7115, 0.1917, 0.7278], ["O", 0.3461, 0.1656, 0.9618], ["O", 0.3248, 0.6743, 0.6739], ["O", 0.7531, 0.9487, 0.8996], ["Ti", 0.3371, 0.8435, 0.7044], ["Ti", 0.7058, 0.7913, 0.8708], ["O", 0.9739, 0.9941, 0.9603], ["O", 0.1552, 0.3333, 0.9611], ["Sc", 0.485, 0.6671, 0.7353], ["O", 0.2983, 0.8478, 0.8033], ["O", 0.4832, 0.6863, 0.7817], ["Ti", 0.6832, 0.0349, 0.7035], ["O", 0.1835, 0.3583, 0.6742], ["Ti", 0.6711, 0.4905, 0.7026], ["Ti", 0.7061, 0.3747, 0.8933], ["O", 0.0943, 0.1246, 0.7871], ["O", 0.345, 0.6895, 0.9615], ["O", 0.863, 0.6728, 0.9613], ["O", 0.5042, 0.9932, 0.6749], ["O", 0.8117, 0.15, 0.6732], ["O", 0.3327, 0.5195, 0.9079], ["O", 0.7913, 0.8453, 0.7835], ["Ti", 0.3754, 0.5482, 0.8164], ["O", 0.2222, 0.6762, 0.725], ["O", 0.6869, 0.6775, 0.727], ["O", 0.6816, 0.8451, 0.6736], ["O", 0.4955, 0.49, 0.6739], ["O", 0.9174, 0.2282, 0.7741], ["O", 0.5208, 0.0435, 0.8455], ["Ti", 0.0998, 0.7279, 0.8065], ["O", 0.8638, 0.5363, 0.9066], ["O", 0.1664, 0.8195, 0.962], ["O", 0.0378, 0.3959, 0.8928], ["Sc", 0.1193, 0.2807, 0.7552], ["O", 0.1839, 0.8547, 0.6748], ["O", 0.1324, 0.0872, 0.8411], ["Ti", 0.4513, 0.0275, 0.808], ["Ti", 0.8045, 0.4734, 0.8163], ["O", 0.3929, 0.0114, 0.91], ["O", 0.2729, 0.3973, 0.789], ["Ti", 0.34, 0.3341, 0.7016], ["O", 0.8654, 0.8263, 0.8505], ["O", 0.2287, 0.5599, 0.835], ["O", 0.7378, 0.3094, 0.7889], ["O", 0.5015, 0.5202, 0.9615], ["O", 0.3862, 0.4054, 0.8394], ["O", 0.5215, 0.3225, 0.9073], ["Sc", 0.4996, 0.6663, 0.9333], ["Ti", 0.9693, 0.9679, 0.8187], ["O", 0.567, 0.7437, 0.8378], ["Ti", 0.8075, 0.1819, 0.8065], ["Ti", 0.1613, 0.3649, 0.919], ["O", 0.9963, 0.6152, 0.841]]}, "structure_after_r2scan": {"lattice_angstrom": [[9.228, 5.328, 0.0], [-9.228, 5.328, 0.0], [0.0, 0.0, 43.083]], "sites_fractional": [["Si", 0.0019, 0.5002, 0.636], ["Si", 0.1681, 0.8344, 0.6365], ["Si", 0.9989, 0.997, 0.6362], ["Si", 0.1671, 0.335, 0.6362], ["Si", 0.3331, 0.6673, 0.6359], ["Si", 0.3314, 0.1658, 0.6362], ["Si", 0.4986, 0.499, 0.6358], ["Si", 0.6677, 0.8332, 0.6358], ["Si", 0.5012, 0.9993, 0.6368], ["Si", 0.6666, 0.3353, 0.6362], ["Si", 0.8303, 0.6647, 0.6367], ["Si", 0.8311, 0.1641, 0.6359], ["C", 0.1671, 0.668, 0.6215], ["C", 0.3347, 0.0007, 0.6221], ["C", 0.1648, 0.166, 0.6221], ["C", 0.3335, 0.5009, 0.6214], ["C", 0.5009, 0.8333, 0.6218], ["C", 0.4985, 0.3321, 0.6216], ["C", 0.6654, 0.6656, 0.6216], ["C", 0.8343, 0.9993, 0.6213], ["C", 0.6656, 0.1674, 0.6221], ["C", 0.8346, 0.5006, 0.6221], ["C", 0.9994, 0.8308, 0.6222], ["C", 0.9989, 0.3317, 0.622], ["Si", 0.1666, 0.6671, 0.5777], ["Si", 0.3339, 0.0003, 0.578], ["Si", 0.1659, 0.1665, 0.5779], ["Si", 0.3335, 0.5003, 0.5777], ["Si", 0.5001, 0.8331, 0.5778], ["Si", 0.4995, 0.3328, 0.5778], ["Si", 0.6662, 0.6664, 0.5777], ["Si", 0.8338, 0.9999, 0.5776], ["Si", 0.6661, 0.1668, 0.578], ["Si", 0.8338, 0.5003, 0.578], ["Si", 0.9997, 0.8324, 0.578], ["Si", 0.9997, 0.3327, 0.5779], ["C", 0.1667, 0.5, 0.5631], ["C", 0.3333, 0.8333, 0.5631], ["C", 0.1667, 1.0, 0.5631], ["C", 0.3333, 0.3333, 0.5631], ["C", 0.5, 0.6667, 0.5631], ["C", 0.5, 0.1667, 0.5631], ["C", 0.6667, 0.5, 0.5631], ["C", 0.8333, 0.8333, 0.5631], ["C", 0.6667, 1.0, 0.5631], ["C", 0.8333, 0.3333, 0.5631], ["C", 0.0, 0.6667, 0.5631], ["C", 0.0, 0.1667, 0.5631], ["Si", 0.1667, 0.5, 0.5192], ["Si", 0.3333, 0.8333, 0.5192], ["Si", 0.1667, 1.0, 0.5192], ["Si", 0.3333, 0.3333, 0.5192], ["Si", 0.5, 0.6667, 0.5192], ["Si", 0.5, 0.1667, 0.5192], ["Si", 0.6667, 0.5, 0.5192], ["Si", 0.8333, 0.8333, 0.5192], ["Si", 0.6667, 1.0, 0.5192], ["Si", 0.8333, 0.3333, 0.5192], ["Si", 0.0, 0.6667, 0.5192], ["Si", 0.0, 0.1667, 0.5192], ["C", 0.1667, 0.6667, 0.5046], ["C", 0.3333, 0.0, 0.5046], ["C", 0.1667, 0.1667, 0.5046], ["C", 0.3333, 0.5, 0.5046], ["C", 0.5, 0.8333, 0.5046], ["C", 0.5, 0.3333, 0.5046], ["C", 0.6667, 0.6667, 0.5046], ["C", 0.8333, 0.0, 0.5046], ["C", 0.6667, 0.1667, 0.5046], ["C", 0.8333, 0.5, 0.5046], ["C", 0.0, 0.8333, 0.5046], ["C", 0.0, 0.3333, 0.5046], ["Si", 0.1667, 0.6667, 0.4607], ["Si", 0.3333, 0.0, 0.4607], ["Si", 0.1667, 0.1667, 0.4607], ["Si", 0.3333, 0.5, 0.4607], ["Si", 0.5, 0.8333, 0.4607], ["Si", 0.5, 0.3333, 0.4607], ["Si", 0.6667, 0.6667, 0.4607], ["Si", 0.8333, 0.0, 0.4607], ["Si", 0.6667, 0.1667, 0.4607], ["Si", 0.8333, 0.5, 0.4607], ["Si", 0.0, 0.8333, 0.4607], ["Si", 0.0, 0.3333, 0.4607], ["C", 1.0, 0.5, 0.4463], ["C", 0.1667, 0.8333, 0.4463], ["C", 0.0, 0.0, 0.4463], ["C", 0.1667, 0.3333, 0.4463], ["C", 0.3333, 0.6667, 0.4463], ["C", 0.3333, 0.1667, 0.4463], ["C", 0.5, 0.5, 0.4463], ["C", 0.6667, 0.8333, 0.4463], ["C", 0.5, 1.0, 0.4463], ["C", 0.6667, 0.3333, 0.4463], ["C", 0.8333, 0.6667, 0.4463], ["C", 0.8333, 0.1667, 0.4463], ["Si", 1.0, 0.5, 0.4023], ["Si", 0.1667, 0.8333, 0.4023], ["Si", 0.0, 0.0, 0.4023], ["Si", 0.1667, 0.3333, 0.4023], ["Si", 0.3333, 0.6667, 0.4023], ["Si", 0.3333, 0.1667, 0.4023], ["Si", 0.5, 0.5, 0.4023], ["Si", 0.6667, 0.8333, 0.4023], ["Si", 0.5, 1.0, 0.4023], ["Si", 0.6667, 0.3333, 0.4023], ["Si", 0.8333, 0.6667, 0.4023], ["Si", 0.8333, 0.1667, 0.4023], ["C", 0.1667, 0.6667, 0.3877], ["C", 0.3333, 0.0, 0.3877], ["C", 0.1667, 0.1667, 0.3877], ["C", 0.3333, 0.5, 0.3877], ["C", 0.5, 0.8333, 0.3877], ["C", 0.5, 0.3333, 0.3877], ["C", 0.6667, 0.6667, 0.3877], ["C", 0.8333, 0.0, 0.3877], ["C", 0.6667, 0.1667, 0.3877], ["C", 0.8333, 0.5, 0.3877], ["C", 0.0, 0.8333, 0.3877], ["C", 0.0, 0.3333, 0.3877], ["H", 0.1667, 0.6667, 0.3628], ["H", 0.3333, 0.0, 0.3628], ["H", 0.1667, 0.1667, 0.3628], ["H", 0.3333, 0.5, 0.3628], ["H", 0.5, 0.8333, 0.3628], ["H", 0.5, 0.3333, 0.3628], ["H", 0.6667, 0.6667, 0.3628], ["H", 0.8333, 0.0, 0.3628], ["H", 0.6667, 0.1667, 0.3628], ["H", 0.8333, 0.5, 0.3628], ["H", 0.0, 0.8333, 0.3628], ["H", 0.0, 0.3333, 0.3628], ["Si", 0.9998, 0.4994, 0.0004], ["Si", 0.1674, 0.8327, 0.0003], ["Si", 0.9982, 0.9988, 0.9994], ["Si", 0.1662, 0.3342, 0.9986], ["Si", 0.3335, 0.6685, 0.9996], ["Si", 0.334, 0.167, 0.0003], ["Si", 0.5003, 0.5019, 0.9988], ["Si", 0.6669, 0.8326, 0.0016], ["Si", 0.4986, 0.0005, 0.0005], ["Si", 0.6642, 0.3308, 0.9998], ["Si", 0.8376, 0.6671, 0.9989], ["Si", 0.8315, 0.1645, 0.0001], ["C", 0.1667, 0.666, 0.0148], ["C", 0.3324, 0.9998, 0.015], ["C", 0.1657, 0.1665, 0.0131], ["C", 0.3324, 0.5006, 0.0137], ["C", 0.5005, 0.8341, 0.0145], ["C", 0.4995, 0.3348, 0.0143], ["C", 0.6695, 0.6669, 0.0139], ["C", 0.8333, 0.9996, 0.015], ["C", 0.6666, 0.1657, 0.0146], ["C", 0.832, 0.4983, 0.014], ["C", 0.0014, 0.8349, 0.0141], ["C", 0.9987, 0.3318, 0.0137], ["Si", 0.1668, 0.6664, 0.0584], ["Si", 0.3329, 0.9998, 0.0585], ["Si", 0.1664, 0.1665, 0.0578], ["Si", 0.3328, 0.4999, 0.0578], ["Si", 0.4999, 0.8334, 0.0585], ["Si", 0.4999, 0.3339, 0.0581], ["Si", 0.6674, 0.6664, 0.0581], ["Si", 0.8334, 0.9998, 0.0587], ["Si", 0.6667, 0.1664, 0.0584], ["Si", 0.8327, 0.4996, 0.0581], ["Si", 0.0002, 0.8338, 0.0581], ["Si", 0.9997, 0.333, 0.0581], ["C", 0.1667, 0.5, 0.0729], ["C", 0.3333, 0.8333, 0.0729], ["C", 0.1667, 1.0, 0.0729], ["C", 0.3333, 0.3333, 0.0729], ["C", 0.5, 0.6667, 0.0729], ["C", 0.5, 0.1667, 0.0729], ["C", 0.6667, 0.5, 0.0729], ["C", 0.8333, 0.8333, 0.0729], ["C", 0.6667, 1.0, 0.0729], ["C", 0.8333, 0.3333, 0.0729], ["C", 0.0, 0.6667, 0.0729], ["C", 0.0, 0.1667, 0.0729], ["Si", 0.1667, 0.5, 0.1169], ["Si", 0.3333, 0.8333, 0.1169], ["Si", 0.1667, 1.0, 0.1169], ["Si", 0.3333, 0.3333, 0.1169], ["Si", 0.5, 0.6667, 0.1169], ["Si", 0.5, 0.1667, 0.1169], ["Si", 0.6667, 0.5, 0.1169], ["Si", 0.8333, 0.8333, 0.1169], ["Si", 0.6667, 1.0, 0.1169], ["Si", 0.8333, 0.3333, 0.1169], ["Si", 0.0, 0.6667, 0.1169], ["Si", 0.0, 0.1667, 0.1169], ["C", 0.1667, 0.6667, 0.1315], ["C", 0.3333, 0.0, 0.1315], ["C", 0.1667, 0.1667, 0.1315], ["C", 0.3333, 0.5, 0.1315], ["C", 0.5, 0.8333, 0.1315], ["C", 0.5, 0.3333, 0.1315], ["C", 0.6667, 0.6667, 0.1315], ["C", 0.8333, 0.0, 0.1315], ["C", 0.6667, 0.1667, 0.1315], ["C", 0.8333, 0.5, 0.1315], ["C", 0.0, 0.8333, 0.1315], ["C", 0.0, 0.3333, 0.1315], ["Si", 0.1667, 0.6667, 0.1753], ["Si", 0.3333, 0.0, 0.1753], ["Si", 0.1667, 0.1667, 0.1753], ["Si", 0.3333, 0.5, 0.1753], ["Si", 0.5, 0.8333, 0.1753], ["Si", 0.5, 0.3333, 0.1753], ["Si", 0.6667, 0.6667, 0.1753], ["Si", 0.8333, 0.0, 0.1753], ["Si", 0.6667, 0.1667, 0.1753], ["Si", 0.8333, 0.5, 0.1753], ["Si", 0.0, 0.8333, 0.1753], ["Si", 0.0, 0.3333, 0.1753], ["C", 1.0, 0.5, 0.1898], ["C", 0.1667, 0.8333, 0.1898], ["C", 0.0, 0.0, 0.1898], ["C", 0.1667, 0.3333, 0.1898], ["C", 0.3333, 0.6667, 0.1898], ["C", 0.3333, 0.1667, 0.1898], ["C", 0.5, 0.5, 0.1898], ["C", 0.6667, 0.8333, 0.1898], ["C", 0.5, 1.0, 0.1898], ["C", 0.6667, 0.3333, 0.1898], ["C", 0.8333, 0.6667, 0.1898], ["C", 0.8333, 0.1667, 0.1898], ["Si", 1.0, 0.5, 0.2338], ["Si", 0.1667, 0.8333, 0.2338], ["Si", 0.0, 0.0, 0.2338], ["Si", 0.1667, 0.3333, 0.2338], ["Si", 0.3333, 0.6667, 0.2338], ["Si", 0.3333, 0.1667, 0.2338], ["Si", 0.5, 0.5, 0.2338], ["Si", 0.6667, 0.8333, 0.2338], ["Si", 0.5, 1.0, 0.2338], ["Si", 0.6667, 0.3333, 0.2338], ["Si", 0.8333, 0.6667, 0.2338], ["Si", 0.8333, 0.1667, 0.2338], ["C", 0.1667, 0.6667, 0.2484], ["C", 0.3333, 0.0, 0.2484], ["C", 0.1667, 0.1667, 0.2484], ["C", 0.3333, 0.5, 0.2484], ["C", 0.5, 0.8333, 0.2484], ["C", 0.5, 0.3333, 0.2484], ["C", 0.6667, 0.6667, 0.2484], ["C", 0.8333, 0.0, 0.2484], ["C", 0.6667, 0.1667, 0.2484], ["C", 0.8333, 0.5, 0.2484], ["C", 0.0, 0.8333, 0.2484], ["C", 0.0, 0.3333, 0.2484], ["H", 0.1667, 0.6667, 0.2732], ["H", 0.3333, 0.0, 0.2732], ["H", 0.1667, 0.1667, 0.2732], ["H", 0.3333, 0.5, 0.2732], ["H", 0.5, 0.8333, 0.2732], ["H", 0.5, 0.3333, 0.2732], ["H", 0.6667, 0.6667, 0.2732], ["H", 0.8333, 0.0, 0.2732], ["H", 0.6667, 0.1667, 0.2732], ["H", 0.8333, 0.5, 0.2732], ["H", 0.0, 0.8333, 0.2732], ["H", 0.0, 0.3333, 0.2732], ["O", 0.1877, 0.1667, 0.7235], ["Ti", 0.1608, 0.986, 0.7058], ["O", 0.0238, 0.8203, 0.7971], ["O", 0.6156, 0.6298, 0.8936], ["O", 0.4994, 0.372, 0.7237], ["O", 0.6129, 0.9932, 0.7896], ["O", 0.9786, 0.5629, 0.7803], ["Ti", 0.4891, 0.1713, 0.9392], ["O", 0.2206, 0.2523, 0.899], ["Ti", 0.8376, 0.3377, 0.7476], ["O", 0.996, 0.977, 0.6746], ["O", 0.6691, 0.3553, 0.6741], ["O", 0.3017, 0.462, 0.7251], ["O", 0.8199, 0.0112, 0.8239], ["Sc", 0.5645, 0.0053, 0.8881], ["Ti", 0.1536, 0.5018, 0.7006], ["O", 0.8108, 0.6611, 0.675], ["Ti", 0.8236, 0.9936, 0.9415], ["O", 0.4673, 0.8148, 0.9096], ["O", 0.7982, 0.4847, 0.7327], ["Ti", 0.2568, 0.199, 0.8117], ["O", 0.9153, 0.3176, 0.8336], ["O", 0.6469, 0.3071, 0.9622], ["Sc", 0.8549, 0.6832, 0.7626], ["Ti", 0.0559, 0.4657, 0.8553], ["O", 0.3164, 0.1651, 0.6745], ["Ti", 0.3223, 0.8298, 0.932], ["Ti", 0.9951, 0.6403, 0.9378], ["O", 0.692, 0.2005, 0.9052], ["O", 0.8248, 0.1424, 0.9614], ["O", 0.3785, 0.1335, 0.8017], ["Sc", 0.4204, 0.4053, 0.8854], ["O", 0.161, 0.7108, 0.9111], ["O", 0.6723, 0.8388, 0.9621], ["O", 0.7324, 0.5523, 0.7975], ["O", 0.5076, 0.8482, 0.7227], ["O", 0.2954, 0.9612, 0.7255], ["Ti", 0.6479, 0.838, 0.8003], ["O", 0.7018, 0.3891, 0.8518], ["O", 0.0178, 0.3745, 0.7297], ["O", 0.4863, 0.0044, 0.9624], ["O", 0.0032, 0.5069, 0.9621], ["O", 0.8067, 0.9755, 0.7231], ["Ti", 0.8309, 0.8426, 0.7019], ["O", 0.9883, 0.8496, 0.7259], ["O", 0.02, 0.5016, 0.6738], ["O", 0.7101, 0.1795, 0.7282], ["O", 0.3455, 0.1649, 0.962], ["O", 0.3238, 0.6683, 0.6741], ["O", 0.7592, 0.9448, 0.8997], ["Ti", 0.3372, 0.8336, 0.7042], ["Ti", 0.713, 0.7889, 0.8706], ["O", 0.9748, 0.993, 0.9606], ["O", 0.1583, 0.3331, 0.9609], ["Sc", 0.4884, 0.6547, 0.7336], ["O", 0.2998, 0.8257, 0.8051], ["O", 0.4874, 0.6666, 0.781], ["Ti", 0.6835, 0.0247, 0.7027], ["O", 0.1826, 0.3532, 0.6743], ["Ti", 0.6717, 0.4851, 0.7021], ["Ti", 0.7117, 0.3709, 0.8937], ["O", 0.0912, 0.1047, 0.786], ["O", 0.347, 0.6885, 0.9614], ["O", 0.8641, 0.6721, 0.9614], ["O", 0.5046, 0.9871, 0.6752], ["O", 0.8126, 0.1458, 0.6734], ["O", 0.3391, 0.5171, 0.9074], ["O", 0.7964, 0.8295, 0.7837], ["Ti", 0.3716, 0.5238, 0.8136], ["O", 0.2173, 0.6675, 0.7249], ["O", 0.6909, 0.6707, 0.7268], ["O", 0.6818, 0.8424, 0.674], ["O", 0.496, 0.4877, 0.6742], ["O", 0.9164, 0.2156, 0.7739], ["O", 0.5297, 0.038, 0.8441], ["Ti", 0.0996, 0.7077, 0.8056], ["O", 0.8677, 0.5332, 0.9069], ["O", 0.1684, 0.82, 0.9622], ["O", 0.0432, 0.3909, 0.8926], ["Sc", 0.1124, 0.262, 0.7538], ["O", 0.1838, 0.8499, 0.6749], ["O", 0.1335, 0.0736, 0.8401], ["Ti", 0.4511, 0.008, 0.8072], ["Ti", 0.8038, 0.4573, 0.8157], ["O", 0.3972, 0.0113, 0.9098], ["O", 0.2671, 0.3752, 0.7875], ["Ti", 0.3405, 0.3285, 0.7011], ["O", 0.8716, 0.8172, 0.8507], ["O", 0.2279, 0.5372, 0.8335], ["O", 0.7329, 0.292, 0.7888], ["O", 0.5033, 0.5195, 0.9617], ["O", 0.3892, 0.3902, 0.8377], ["O", 0.5264, 0.3206, 0.9072], ["Sc", 0.5036, 0.6659, 0.9336], ["Ti", 0.968, 0.9509, 0.8175], ["O", 0.5753, 0.7414, 0.8379], ["Ti", 0.8028, 0.1646, 0.8058], ["Ti", 0.1693, 0.3625, 0.9186], ["O", 0.9981, 0.5989, 0.8404]]}, "definitions": "The barrier for holes is the channel's valence edge less the insulator's, and that for electrons is the insulator's conduction edge less the channel's. By our own rule, the glass's valence edge passes over one filled level for every 20 anions, which in oxides usually puts it 0.2 to 0.7 eV under the highest, and with nitrogen can put it further. Its conduction edge passes over up to as many empty levels that are spread over fewer than ten atoms.", "run_times": ["r²SCAN and HSE06 on the channel's crystal (8 atoms): 8 s on 16 vCPUs (Intel Xeon).", "melt, quench and vibrations of the glass with PET-MAD, 6 runs (116 atoms): 2,890 to 3,212 s each on 4 vCPUs (AMD EPYC).", "r²SCAN relaxation of the glass in the DFT code, 6 runs (116 atoms): 188 to 432 s each on 16 vCPUs (AMD EPYC, Intel Xeon).", "levels of the glass in the DFT code, once with HSE06 and twice with dielectric-dependent PBE0, 6 runs (116 atoms): 326 to 582 s each on 16 vCPUs (AMD EPYC, Intel Xeon).", "melt and quench of the insulator on the channel with PET-MAD, 10 runs (267 atoms): 1,107 to 2,271 s each on 16 vCPUs (AMD EPYC, Intel Xeon).", "r²SCAN relaxation of the stack in the DFT code, 10 runs (363 atoms): 186 to 449 s each on 16 vCPUs (Intel Xeon)."]}